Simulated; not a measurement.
{"formula": "PdSn4", "space_group": "Ccce", "property": "shifts of the vibrations at Γ with pressure", "method": {"name": "harmonic modes at Γ, from force constants by perturbation theory in r²SCAN, in cells with 2% less and more volume, with the shape and atoms relaxed", "program": "The DFT code, with our own scripts for the modes and their slopes", "known_error": "In our only test on a metal, Sb, the slope was nearly twice the measured one, while in 14 insulators without moments, half of 62 measured slopes, all under 10 cm⁻¹ per GPa, were met within 0.4."}, "notes": ["A Grüneisen parameter is −d ln ν/d ln V, and a slope is that times the frequency over the bulk modulus, both at zero pressure and 0 K.", "Under 50 cm⁻¹ neither a Grüneisen parameter nor a slope counts as a value, since a small error in the forces can change them much.", "In our tests, two codes' Grüneisen parameters differed by up to 0.15 for lines above 170 cm⁻¹, and mostly by up to 0.4 for those from 90 to 150, and none under 90 was compared. For a line near 90 cm⁻¹ that pressure softens fast, they were −5.9 and −4.4.", "In our tests on 20 non-magnetic metals in r²SCAN, 1.5 times the k-points along each axis changed the highest line's Grüneisen parameter by 3% or less in 18, and by 10 and 14% in the other two.", "The k-points can move a metal's low modes far: in our tests a denser mesh raised one by half in one metal, and made a large imaginary one real in another.", "The values leave out spin–orbit coupling.", "The remaining notes are on the crystal's structure and ground state.", "r²SCAN puts grey tin, the reference for Sn, about 0.1 eV per atom too far below white tin, the metal (against the real difference in Mehl et al., arXiv:2010.07168). So a metal's formation energy can be about 0.1 eV too high for each Sn atom, as our fit to measured intermetallics also finds, with a wide scatter. That changes its energy above the hull only where elemental Sn is a competing phase."], "caution": "Some of these results are doubtful; see the notes after them.", "structure": {"origin_choice": 2, "cell": {"a": 6.478, "b": 11.571, "c": 6.441}, "sites": [["Pd", "4a", 0, 0.25, 0.25], ["Sn", "16i", 0.1708, 0.1243, 0.5807]], "relaxed_in": "r²SCAN", "starting_structure": "a measured one from the Crystallography Open Database"}, "values": {"highest_mode_slope_cm-1_per_GPa": 5.4, "highest_mode_gruneisen_parameter": 2.2, "least_gruneisen_parameter_of_modes_from_50_cm-1": 1.0, "modes": [{"frequency_cm-1": 41, "symmetry": "B3g", "allowed_in": "Raman", "gruneisen_parameter": null, "slope_cm-1_per_GPa": null, "kinetic_energy_and_motion": "Sn 100%"}, {"frequency_cm-1": 59, "symmetry": "B3u", "allowed_in": "infrared", "gruneisen_parameter": 1.4, "slope_cm-1_per_GPa": 1.3, "kinetic_energy_and_motion": "Sn 96%"}, {"frequency_cm-1": 60, "symmetry": "B1g", "allowed_in": "Raman", "gruneisen_parameter": 1.4, "slope_cm-1_per_GPa": 1.3, "kinetic_energy_and_motion": "Sn 97%"}, {"frequency_cm-1": 65, "symmetry": "B2g", "allowed_in": "Raman", "gruneisen_parameter": 1.4, "slope_cm-1_per_GPa": 1.4, "kinetic_energy_and_motion": "Sn 58%, Pd 42%"}, {"frequency_cm-1": 72, "symmetry": "B2u", "allowed_in": "infrared", "gruneisen_parameter": 4.2, "slope_cm-1_per_GPa": 4.7, "kinetic_energy_and_motion": "Sn 86%"}, {"frequency_cm-1": 74, "symmetry": "B2g", "allowed_in": "Raman", "gruneisen_parameter": 1.3, "slope_cm-1_per_GPa": 1.5, "kinetic_energy_and_motion": "Sn 94%"}, {"frequency_cm-1": 74, "symmetry": "B3u", "allowed_in": "infrared", "gruneisen_parameter": 2.1, "slope_cm-1_per_GPa": 2.4, "kinetic_energy_and_motion": "Sn 85%"}, {"frequency_cm-1": 75, "symmetry": "B1u", "allowed_in": "infrared", "gruneisen_parameter": 2.2, "slope_cm-1_per_GPa": 2.6, "kinetic_energy_and_motion": "Sn 87%"}, {"frequency_cm-1": 77, "symmetry": "Ag", "allowed_in": "Raman", "gruneisen_parameter": 3.3, "slope_cm-1_per_GPa": 3.9, "kinetic_energy_and_motion": "Sn 100%"}, {"frequency_cm-1": 83, "symmetry": "B2u", "allowed_in": "infrared", "gruneisen_parameter": 1.6, "slope_cm-1_per_GPa": 2.1, "kinetic_energy_and_motion": "Sn 100%"}, {"frequency_cm-1": 85, "symmetry": "B3g", "allowed_in": "Raman", "gruneisen_parameter": 1.0, "slope_cm-1_per_GPa": 1.3, "kinetic_energy_and_motion": "Sn 73%, Pd 27%"}, {"frequency_cm-1": 89, "symmetry": "B3g", "allowed_in": "Raman", "gruneisen_parameter": 2.4, "slope_cm-1_per_GPa": 3.3, "kinetic_energy_and_motion": "Sn 94%"}, {"frequency_cm-1": 91, "symmetry": "Au", "allowed_in": "neither Raman nor infrared", "gruneisen_parameter": 3.3, "slope_cm-1_per_GPa": 4.7, "kinetic_energy_and_motion": "Sn 100%"}, {"frequency_cm-1": 92, "symmetry": "Ag", "allowed_in": "Raman", "gruneisen_parameter": 3.1, "slope_cm-1_per_GPa": 4.5, "kinetic_energy_and_motion": "Sn 100%"}, {"frequency_cm-1": 93, "symmetry": "B1g", "allowed_in": "Raman", "gruneisen_parameter": 1.9, "slope_cm-1_per_GPa": 2.8, "kinetic_energy_and_motion": "Sn 84%, Pd 16%"}, {"frequency_cm-1": 111, "symmetry": "B1g", "allowed_in": "Raman", "gruneisen_parameter": 2.2, "slope_cm-1_per_GPa": 3.8, "kinetic_energy_and_motion": "Sn 71%, Pd 29%"}, {"frequency_cm-1": 114, "symmetry": "B1u", "allowed_in": "infrared", "gruneisen_parameter": 2.4, "slope_cm-1_per_GPa": 4.2, "kinetic_energy_and_motion": "Sn 87%"}, {"frequency_cm-1": 126, "symmetry": "B2g", "allowed_in": "Raman", "gruneisen_parameter": 2.6, "slope_cm-1_per_GPa": 5.1, "kinetic_energy_and_motion": "Sn 100%"}, {"frequency_cm-1": 131, "symmetry": "B2u", "allowed_in": "infrared", "gruneisen_parameter": 2.1, "slope_cm-1_per_GPa": 4.2, "kinetic_energy_and_motion": "Pd 67%, Sn 33%"}, {"frequency_cm-1": 131, "symmetry": "Au", "allowed_in": "neither Raman nor infrared", "gruneisen_parameter": 2.6, "slope_cm-1_per_GPa": 5.3, "kinetic_energy_and_motion": "Sn 100%"}, {"frequency_cm-1": 135, "symmetry": "Ag", "allowed_in": "Raman", "gruneisen_parameter": 2.1, "slope_cm-1_per_GPa": 4.4, "kinetic_energy_and_motion": "Sn 100%"}, {"frequency_cm-1": 137, "symmetry": "Au", "allowed_in": "neither Raman nor infrared", "gruneisen_parameter": 2.0, "slope_cm-1_per_GPa": 4.3, "kinetic_energy_and_motion": "Sn 100%"}, {"frequency_cm-1": 144, "symmetry": "B2g", "allowed_in": "Raman", "gruneisen_parameter": 2.1, "slope_cm-1_per_GPa": 4.7, "kinetic_energy_and_motion": "Pd 53%, Sn 47%"}, {"frequency_cm-1": 149, "symmetry": "B3g", "allowed_in": "Raman", "gruneisen_parameter": 1.8, "slope_cm-1_per_GPa": 4.1, "kinetic_energy_and_motion": "Pd 67%, Sn 33%"}, {"frequency_cm-1": 151, "symmetry": "B3u", "allowed_in": "infrared", "gruneisen_parameter": 1.8, "slope_cm-1_per_GPa": 4.1, "kinetic_energy_and_motion": "Pd 63%, Sn 37%"}, {"frequency_cm-1": 154, "symmetry": "B1u", "allowed_in": "infrared", "gruneisen_parameter": 2.3, "slope_cm-1_per_GPa": 5.4, "kinetic_energy_and_motion": "Pd 56%, Sn 44%"}, {"frequency_cm-1": 156, "symmetry": "B1g", "allowed_in": "Raman", "gruneisen_parameter": 2.2, "slope_cm-1_per_GPa": 5.4, "kinetic_energy_and_motion": "Pd 52%, Sn 48%"}], "bulk_modulus_GPa": 65, "percent_change_of_axes_for_1_percent_of_volume": {"a": 0.28, "b": 0.4, "c": 0.32}}, "measured": ["Measured: bulk modulus 89 GPa (powder)."], "ground_state": {"method": "r²SCAN", "program": "dft", "energy_above_hull_meV_per_atom": 55, "magnetic_order": "none"}, "notes_on_the_results": {"notes": ["If it's really a metal, free electrons largely hide the infrared lines.", "A separate calculation of its harmonic spectrum, by frozen waves, found no imaginary mode at its own wavevectors."]}, "run_times": {"this_property": ["r²SCAN relaxation in a fixed cell, 8 runs (10 atoms, 448 k-points): from 14 s (2 steps) to 25 s (4 steps) on 16 vCPUs (AMD EPYC), summing to 2.4 min.", "r²SCAN DFPT Γ-point phonons with their ground state, 3 runs (10 atoms, 448 k-points): 15 to 16 min each on 16 vCPUs (AMD EPYC), summing to 45 min.", "Together these used 13 vCPU-hours."]}}